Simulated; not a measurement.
{"property": "core-level binding energies and their shifts (XPS)", "surface": "bare W(110)", "species": "MoF6 (molybdenum hexafluoride), after a reaction on the surface. It is split into F4Mo (bonded to the surface's W) and 2 × F (bonded to the surface's W). Within the adsorbate 2 Mo–F bonds opened.", "structure_from": "r²SCAN+rVV10 in our DFT code relaxed it, after a search with a learned potential. That search was for the whole adsorbate and met this product on the way, so other products may lie lower, and the barrier to it wasn't calculated. In that functional it lies at -5.91 eV from the clean slab and the free adsorbate.", "series": ["Core levels of the products of the adsorption of compounds of Mo on bare W(110), changing the ligands", "Core levels of the products of the adsorption of the compounds MF6 on bare W(110), changing the central atom M", "Core levels of the products of the adsorption of MoF6 on the close-packed faces of bare metals, changing the metal", "Core levels of the products of the adsorption of MoF6 on the metals, nitrides and oxides that meet in selective deposition, changing the surface"], "slab": "The slab was cut from the bulk crystal, with 4 atomic layers. The lowest 2 are held at the bulk's places. Here its cell has 64 W, Mo and 6 F in all, on 1.13 nm², which makes 0.88 of the added species per nm².", "definition": "A binding energy is the energy that takes one electron out of that atom's core shell, with the other electrons relaxed and the nuclei held, as in the main line of an X-ray photoelectron spectrum (XPS). It counts from the Fermi level. For a shift from a gas, the clean face's work function is added. A shift is this line less the other, so that a positive one is a higher binding energy. Its initial-state part is the change in the depth of the shell's Kohn–Sham level without a hole, and its final-state part is the rest, which is negative where the hole is better screened. Satellites, multiplets and vibrations are left out.", "method": "Plane-wave PAW DFT in VASP 6.6.1, in r²SCAN, RPBE and PBEsol, all on that one structure, with a cutoff of 450 eV, real-space projectors, Gaussian smearing of 0.15 eV, a Γ-centred 3×3 mesh, and the Coulomb kernel cut off across the vacuum. The PAW files are W_sv_GW, Mo_sv and F. Each energy is the difference of two self-consistent total energies, with and without the hole (ΔSCF). The hole is spherical and has no spin, and the rest of the core is frozen. The runs are spin-polarised, with a free moment. The electron goes to the Fermi level. Our own classical correction, for a charge and its mirror image with the calculated dipole, takes out the repulsion of the hole's periodic images. Charges are Bader's, from critic2, and count the hole's own. They're only a rough guide to a shift, since a hole makes its atom's basin swell, and the border between two atoms of one element moves easily. So a species' gain of Bader electrons overstates what the hole draws from the slab, most of all where its atom is bonded to the surface. A bond here is a distance within about 0.4 Å of the sum of two covalent radii.", "scale": "The calculation gives only differences, so each functional is made to match one measured line of each element, which no shift depends on: Mo 3d5/2 at 227.9 eV from the Fermi level in molybdenum (as given by the X-Ray Data Booklet); F 1s at 694.31 eV in HF gas (as given by Beach, 1985); W 4f7/2 at 31.4 eV from the Fermi level in tungsten (as given by the X-Ray Data Booklet).", "known_errors": "Our lab check was on faces of metals, clean and with atoms or small molecules. r²SCAN missed 19 measured shifts of the substrate's own top atoms by 0.07 eV on average, or 20% of their mean size (RPBE by 0.06 eV and PBEsol by 0.06 eV), and by 0.1 at most, and had the right sign in 15 of the 15 of 0.2 eV or more. It missed 34 binding energies by 0.20 eV on average, or 0.05% (RPBE by 0.26 eV and PBEsol by 0.27 eV), and by 0.7 at most. In a change of those from one species or surface to another it missed by 0.29 eV, or 23% of the changes' mean size. That met our own marks. It had no case like this one, with such a species on this sort of substrate, so these values' errors may be larger. A transition metal's own line in a compound is less sure: r²SCAN missed 6 measured shifts of Ti, Cr, Fe and Co between gases by 0.45 eV on average, or 18% (HSE06 by 0.30 eV). The scale of Mo is set in a metallic crystal, and carries over to other materials less well. On such scales r²SCAN's binding energies of gases were off from measurements by -0.1 to +0.1 eV for Sn, -1.2 to -0.3 eV for Ti, -1.1 to -0.3 eV for Cr, +0.3 to +0.4 eV for Fe and +0.2 to +0.9 eV for Co (at most 0.3%), and no other element was tested. A distance between such a line and another element's has that error too, and shifts between like compounds should be surer. On the molecules by which we chose the PAW files, r²SCAN's shifts differed on average from those of all-electron PySCF, whose whole core relaxes, by 0.17 eV for Mo (3%; 4 molecules; 0.04 eV in the final-state part alone), 0.03 eV for F (3%; 8 molecules; 0.01 eV in the final-state part alone) and 0.07 eV for W (1%; 4 molecules; 0.03 eV in the final-state part alone). In tests on Al, Cu or Ru, a line moved by 0.02 eV on average and 0.07 at most with the holes twice as far apart, at the same coverage (6 holes, in PBEsol); by 0.01 eV on average and 0.02 at most with a finer k-mesh (6 holes, in PBEsol); by 0.04 eV on average and 0.14 at most with a cutoff of 600 eV and exact projectors (6 holes, in r²SCAN). At the top of a tall species the holes' distance moved one by 0.11 eV. No thicker slab of a metal was tested. No shift of a surface species from a free molecule was checked against measurements, and such a one also has the error of the face's vacuum level. The lines are for this coverage, and include the field of the species in the other cells. In three PBEsol tests outside metals, a quarter of the coverage moved a line by 0.14 to 0.37 eV, or 14 to 27% of the species' change to the vacuum level. A line also depends on its structure: bonds 0.02 Å shorter moved one molecule's Hf 4f by 0.22 eV.", "substrate": {"about": "Its own lines are of a hole in a supercell of 64 atoms of the bulk crystal, at the slab's calculated lattice. The scales' crystals have lattices of their own, so even a pure metal's line can differ a little from the one that sets its scale.", "binding_energy_eV": {"W 4f7/2": {"r²SCAN": 31.39, "RPBE": 31.39, "PBEsol": 31.39}}, "clean_face's_work_function_eV": {"r²SCAN": 4.92, "RPBE": 4.68, "PBEsol": 4.92}, "work_function_with_the_species_in_r²SCAN_eV": 5.16}, "lines": [{"line": "Mo 3d5/2", "atom": "Mo1", "which_is": "Mo in F4Mo, bonded to 4 F, and to W of the surface", "atoms_like_it_with_itself": 1, "bond_lengths_ang": {"F": [1.88, 2.03, 2.05, 2.05], "surface W": [2.49]}, "height_over_the_clean_face's_outermost_heavy_atom_ang": 2.1, "binding_energy_eV": {"r²SCAN": 228.73, "RPBE": 228.77, "PBEsol": 228.82}, "shifts": [{"from": "free MoF6's Mo bonded to 6 F", "eV": {"r²SCAN": -10.03, "RPBE": -9.47, "PBEsol": -9.18}, "initial-state_part_in_r²SCAN_eV": -5.13, "final-state_part_in_r²SCAN_eV": -4.9}], "in_r²SCAN": {"bader_charge_without_and_with_the_hole_e": [1.44, 1.12], "species'_gain_of_bader_electrons_with_the_hole": 1.21, "moment_without_and_with_the_hole_muB": [1.07], "correction_for_the_hole's_images_already_included_eV": 0.0}}, {"line": "F 1s", "atom": "F2", "which_is": "F, bonded to 3 W of the surface", "atoms_like_it_with_itself": 1, "bond_lengths_ang": {"surface W": [2.11, 2.3, 2.34]}, "height_over_the_clean_face's_outermost_heavy_atom_ang": 1.5, "binding_energy_eV": {"r²SCAN": 684.8, "RPBE": 684.82, "PBEsol": 684.93}, "shifts": [{"from": "free MoF6's F bonded to Mo", "eV": {"r²SCAN": -3.43, "RPBE": -3.38, "PBEsol": -3.25}, "initial-state_part_in_r²SCAN_eV": -0.41, "final-state_part_in_r²SCAN_eV": -3.02}], "in_r²SCAN": {"bader_charge_without_and_with_the_hole_e": [-0.75, -0.09], "species'_gain_of_bader_electrons_with_the_hole": 0.39, "correction_for_the_hole's_images_already_included_eV": 0.0}}, {"line": "F 1s", "atom": "F3", "which_is": "F, bonded to 2 W of the surface", "atoms_like_it_with_itself": 1, "bond_lengths_ang": {"surface W": [2.1, 2.13]}, "height_over_the_clean_face's_outermost_heavy_atom_ang": 1.6, "binding_energy_eV": {"r²SCAN": 684.35, "RPBE": 684.37, "PBEsol": 684.48}, "shifts": [{"from": "free MoF6's F bonded to Mo", "eV": {"r²SCAN": -3.87, "RPBE": -3.83, "PBEsol": -3.69}, "initial-state_part_in_r²SCAN_eV": -1.04, "final-state_part_in_r²SCAN_eV": -2.83}], "in_r²SCAN": {"bader_charge_without_and_with_the_hole_e": [-0.72, -0.05], "species'_gain_of_bader_electrons_with_the_hole": 0.4, "correction_for_the_hole's_images_already_included_eV": 0.0}}, {"line": "F 1s", "atom": "F4", "which_is": "F in F4Mo, bonded to Mo, and to W of the surface", "atoms_like_it_with_itself": 3, "bond_lengths_ang": {"Mo": [2.05], "surface W": [2.12]}, "height_over_the_clean_face's_outermost_heavy_atom_ang": 2.2, "binding_energy_eV": {"r²SCAN": 684.43, "RPBE": 684.51, "PBEsol": 684.67}, "shifts": [{"from": "free MoF6's F bonded to Mo", "eV": {"r²SCAN": -3.8, "RPBE": -3.69, "PBEsol": -3.51}, "initial-state_part_in_r²SCAN_eV": -1.0, "final-state_part_in_r²SCAN_eV": -2.8}], "in_r²SCAN": {"bader_charge_without_and_with_the_hole_e": [-0.69, -0.04], "species'_gain_of_bader_electrons_with_the_hole": 0.64, "range_of_the_like_atoms'_initial-state_shifts_from_this_one_eV": [-0.03, 0.31], "correction_for_the_hole's_images_already_included_eV": -0.01}}, {"line": "F 1s", "atom": "F5", "which_is": "F in F4Mo, bonded to Mo", "atoms_like_it_with_itself": 1, "bond_lengths_ang": {"Mo": [1.88]}, "height_over_the_clean_face's_outermost_heavy_atom_ang": 3.2, "binding_energy_eV": {"r²SCAN": 683.5, "RPBE": 683.67, "PBEsol": 683.78}, "shifts": [{"from": "free MoF6's F bonded to Mo", "eV": {"r²SCAN": -4.72, "RPBE": -4.53, "PBEsol": -4.4}, "initial-state_part_in_r²SCAN_eV": -1.78, "final-state_part_in_r²SCAN_eV": -2.94}], "in_r²SCAN": {"bader_charge_without_and_with_the_hole_e": [-0.62, 0.01], "species'_gain_of_bader_electrons_with_the_hole": 0.77, "correction_for_the_hole's_images_already_included_eV": -0.04}}, {"line": "W 4f7/2", "atom": "W6", "which_is": "surface W bonded to 10 W, and to F of the species", "atoms_like_it_with_itself": 8, "bond_lengths_ang": {"W": "2.69 to 3.26", "species F": [2.08]}, "height_over_the_clean_face's_outermost_heavy_atom_ang": 0.0, "binding_energy_eV": {"r²SCAN": 31.41, "RPBE": 31.42, "PBEsol": 31.43}, "shifts": [{"from": "the substrate's own line", "eV": {"r²SCAN": 0.02, "RPBE": 0.03, "PBEsol": 0.03}, "initial-state_part_in_r²SCAN_eV": 0.13, "final-state_part_in_r²SCAN_eV": -0.11}], "in_r²SCAN": {"bader_charge_without_and_with_the_hole_e": [0.29, -0.3], "moment_without_and_with_the_hole_muB": [0.0, -0.11], "range_of_the_like_atoms'_initial-state_shifts_from_this_one_eV": [-0.05, 0.23], "correction_for_the_hole's_images_already_included_eV": 0.0}}, {"line": "W 4f7/2", "atom": "W7", "which_is": "surface W bonded to 10 W, and to Mo of the species", "atoms_like_it_with_itself": 1, "bond_lengths_ang": {"W": "2.67 to 3.26", "species Mo": [2.49]}, "height_over_the_clean_face's_outermost_heavy_atom_ang": 0.0, "binding_energy_eV": {"r²SCAN": 31.02, "RPBE": 31.04, "PBEsol": 31.05}, "shifts": [{"from": "the substrate's own line", "eV": {"r²SCAN": -0.37, "RPBE": -0.35, "PBEsol": -0.34}, "initial-state_part_in_r²SCAN_eV": -0.34, "final-state_part_in_r²SCAN_eV": -0.03}], "in_r²SCAN": {"bader_charge_without_and_with_the_hole_e": [0.05, -0.57], "correction_for_the_hole's_images_already_included_eV": 0.0}}], "agreement_of_the_functionals": {"shifts_whose_sign_they_agree_on": 6, "shifts_whose_sign_they_disagree_on": 0, "other_shifts_within_0.1_eV_of_zero_in_one_or_more": 1, "their_mean_span": "0.27 eV, or 7% of the shifts' mean size"}, "clean_face's_top_atoms'_binding_energies_in_r²SCAN_eV": ["W bonded to 10 W, 0.0 Å deep: 31.16", "W bonded to 14 W, 2.2 Å deep: 31.40"], "structure": {"about": "In Å, with z along the outward normal. The atoms with lines are numbered, and the rest of the species and the slab's nearest atoms follow.", "cell_ang": [[10.951, 0.0, 0.0], [-3.65, 10.325, 0.0], [0.0, 0.0, 20.0]], "atoms": ["Mo1 0.00 0.00 0.00", "F2 -1.38 -4.46 -0.63", "F3 -3.89 0.22 -0.47", "F4 -1.51 1.39 0.11", "F5 -0.88 -1.19 1.15", "W6 1.19 1.61 -2.07", "W7 -0.72 -1.04 -2.14", "F 1.79 -0.98 0.15", "F 1.20 1.64 0.02", "W -3.41 -1.07 -2.06", "W -2.59 -3.56 -2.11", "W -1.55 1.59 -2.00", "W 2.03 -1.03 -1.96", "W -4.38 1.57 -2.04", "W -1.57 -6.24 -2.07", "W 0.24 -3.64 -2.10", "W 0.22 0.27 -4.27", "W -1.65 -2.35 -4.30", "W 2.05 2.86 -4.28", "W 3.90 1.55 -2.13", "W 0.22 4.17 -2.13", "W -2.53 0.26 -4.24", "W 1.12 -2.32 -4.26", "W 2.96 4.14 -2.14", "W 2.93 0.27 -4.27", "W -0.68 2.84 -4.27", "W 4.71 -1.05 -2.14", "W -2.47 4.11 -2.12"]}, "run_times": ["the ground state of a slab in VASP, in PBEsol and then RPBE and then r²SCAN (71 atoms): 12,878 s on 16 vCPUs (AMD EPYC).", "a core hole of a slab in VASP, in PBEsol and then RPBE and then r²SCAN, 7 runs (71 atoms): 8,502 to 24,148 s each on 16 vCPUs (AMD EPYC, Intel Xeon)."]}